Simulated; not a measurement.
{"material": "Cu(111) on Mo₂B(101) (CuAl₂ structure)", "family": "metal films on borides", "design": {"metal": "Cu(111)", "substrate": "Mo2B(101)"}, "interface": "Cu(111) on Mo₂B(101) (CuAl₂ structure)", "metal_structure": "fcc", "model": "A clean film on a clean face, at 0 K. It is strained to a common cell with at least six of its atoms to a layer, and never to a smaller one or a multiple of that, even where the two lattices match, so it usually meets the face at many different sites. The work of adhesion is the work to part them, or twice the metal's surface energy if that is less. The contact angle follows from it by the Young–Dupré equation.", "method": "r²SCAN+rVV10 with PAW at 450 eV, in the DFT code. The learned potential PET-MAD searched for the face's reconstruction and the film's placing, and DFT relaxed the lowest that it found, with the ceramic's lower half held and the film's outer layers rigid. There is no dipole correction. Each material's crystal and surface energy, and an insulator's band edges, were calculated once beforehand, and aren't among this design's timed runs.", "check_against_measurements": {"summary": "The work of adhesion was compared with published wetting, mostly read at second hand (Samsonov 1973, Passerone 2006 and 2007, and others). Nearly all is of liquid drops, whose works were divided by 0.78, the median ratio of the liquids' measured tensions to the calculated surface energies. On 18 pairs, changes were 1.21 J/m² off, against 1.36 for predicting none. All 18 were calculated to wet fully, though 13 were measured at over 90°, perhaps on oxidised faces. Each value is then twice the metal's surface energy, whatever the substrate. With one disputed pair, Cu on TiB₂, the method is no better than predicting no change. The height is unchecked. Those pairs are all on TiB₂, ZrB₂ and HfB₂, so the other borides are unchecked, as are films of Sb, Bi and compounds.", "properties": {"work of adhesion": {"bar": "missed, with an error in a change of 1.21 J/m² where at most 0.45 was allowed, and 55% of signs right where 80% were needed", "least_change_taken_as_resolved": "1.3 J/m²"}}}, "work_of_adhesion_J_per_m2": 3.71, "work_to_part_J_per_m2": 3.74, "work_to_part_before_sides_relax_J_per_m2": 4.87, "work_to_part_by_PET_MAD_J_per_m2": 2.99, "given_back_as_sides_relax_J_per_m2": {"film": 1.08, "ceramic": 0.06}, "contact_angle_degrees": 0, "metal_surface_energy_J_per_m2": 1.85, "ceramic_surface_energy_mean_of_both_faces_J_per_m2": 3.54, "first_layer_above_highest_ceramic_atom_angstrom": 1.71, "first_layer_to_nearest_ceramic_atom": {"Cu–Mo": {"least_angstrom": 2.45, "mean_angstrom": 2.59, "film_atoms": 7, "film_atoms_near_the_least": 7, "near_means_within_angstrom": 0.35}, "Cu–B": {"least_angstrom": 2.13, "mean_angstrom": 2.66, "film_atoms": 7, "film_atoms_near_the_least": 4, "near_means_within_angstrom": 0.35}}, "in_the_top_angstrom_of_a_cell_of_the_bare_face": "2 Mo and 1 B", "area_angstrom2": 40.3, "film_principal_strains": [0.0503, -0.0022], "angle_as_laid_between_film_shortest_in_plane_bond_and_face_shortest_repeat_degrees": 14.5, "k_mesh": [6, 3, 1], "crystals": ["Mo₂B is indexed in I4/mcm, with a = 5.530 Å, c = 4.740 Å, as DFT relaxed it. It started from the Crystallography Open Database's entry 1511240, which PET-MAD relaxed first."], "structure_relaxed_by_PET_MAD": {"cell_angstrom": [[4.572, 0.0, 0.0], [2.116, 8.809, 0.0], [0.0, 0.0, 28.45]], "elements": ["Mo", "Mo", "B", "B", "Mo", "Mo", "Mo", "Mo", "B", "B", "Mo", "Mo", "Mo", "Mo", "B", "B", "Mo", "Mo", "Mo", "Mo", "B", "B", "Mo", "Mo", "Mo", "Mo", "B", "B", "Mo", "Mo", "Mo", "Mo", "B", "B", "Mo", "Mo", "Cu", "Cu", "Cu", "Cu", "Cu", "Cu", "Cu", "Cu", "Cu", "Cu", "Cu", "Cu", "Cu", "Cu", "Cu", "Cu", "Cu", "Cu", "Cu", "Cu", "Cu", "Cu", "Cu", "Cu", "Cu", "Cu", "Cu", "Cu"], "positions_angstrom": [[4.896, 4.518, 5.5], [1.552, 0.114, 5.5], [1.335, 2.44, 5.777], [4.68, 6.844, 5.777], [3.723, 1.814, 5.97], [2.494, 6.218, 5.97], [2.578, 3.872, 7.101], [5.922, 8.277, 7.101], [4.916, 3.2, 7.365], [3.687, 7.604, 7.365], [1.426, 1.185, 7.744], [4.77, 5.589, 7.744], [3.704, 1.85, 8.937], [2.475, 6.254, 8.937], [3.617, 4.197, 9.232], [2.389, 8.601, 9.232], [1.331, 3.638, 9.521], [4.675, 8.042, 9.521], [1.37, 1.294, 10.773], [4.714, 5.697, 10.771], [3.695, 0.688, 10.96], [2.462, 5.091, 10.963], [3.545, 3.05, 11.352], [2.324, 7.455, 11.349], [1.231, 3.777, 12.53], [4.581, 8.187, 12.527], [2.292, 1.76, 12.982], [5.656, 6.171, 12.965], [4.614, 1.105, 13.146], [3.404, 5.49, 13.137], [3.445, 3.17, 14.435], [2.287, 7.604, 14.367], [1.236, 2.493, 14.534], [4.669, 6.914, 14.485], [2.312, 0.432, 14.871], [5.702, 4.825, 14.851], [2.043, 2.343, 16.665], [4.492, 1.188, 16.067], [1.245, -0.705, 16.886], [1.884, 4.718, 17.214], [4.244, 3.582, 16.901], [5.64, 7.041, 16.607], [3.506, 5.807, 15.914], [3.278, 1.909, 18.752], [0.945, 0.707, 18.792], [3.181, -0.555, 18.747], [3.256, 4.364, 19.011], [5.555, 3.166, 18.906], [2.934, 6.854, 18.833], [5.226, 5.79, 18.863], [4.688, 1.892, 20.894], [2.426, 0.634, 20.894], [0.164, -0.625, 20.894], [4.639, 4.409, 20.894], [2.377, 3.151, 20.894], [4.59, 6.926, 20.894], [2.328, 5.667, 20.894], [1.639, 1.892, 22.95], [3.95, 0.634, 22.95], [1.688, -0.625, 22.95], [1.591, 4.409, 22.95], [3.901, 3.151, 22.95], [6.114, 6.926, 22.95], [3.852, 5.667, 22.95]]}, "structure_relaxed_by_DFT": {"cell_angstrom": [[4.572, 0.0, 0.0], [2.116, 8.809, 0.0], [0.0, 0.0, 28.45]], "elements": ["Mo", "Mo", "B", "B", "Mo", "Mo", "Mo", "Mo", "B", "B", "Mo", "Mo", "Mo", "Mo", "B", "B", "Mo", "Mo", "Mo", "Mo", "B", "B", "Mo", "Mo", "Mo", "Mo", "B", "B", "Mo", "Mo", "Mo", "Mo", "B", "B", "Mo", "Mo", "Cu", "Cu", "Cu", "Cu", "Cu", "Cu", "Cu", "Cu", "Cu", "Cu", "Cu", "Cu", "Cu", "Cu", "Cu", "Cu", "Cu", "Cu", "Cu", "Cu", "Cu", "Cu", "Cu", "Cu", "Cu", "Cu", "Cu", "Cu"], "positions_angstrom": [[4.896, 4.518, 5.5], [1.552, 0.114, 5.5], [1.335, 2.44, 5.777], [4.68, 6.844, 5.777], [3.723, 1.814, 5.97], [2.494, 6.218, 5.97], [2.578, 3.872, 7.101], [5.922, 8.277, 7.101], [4.916, 3.2, 7.365], [3.687, 7.604, 7.365], [1.426, 1.185, 7.744], [4.77, 5.589, 7.744], [3.704, 1.85, 8.937], [2.475, 6.254, 8.937], [3.617, 4.197, 9.232], [2.389, 8.601, 9.232], [1.331, 3.638, 9.521], [4.675, 8.042, 9.521], [1.373, 1.275, 10.766], [4.718, 5.685, 10.767], [3.703, 0.677, 10.958], [2.476, 5.082, 10.956], [3.55, 3.037, 11.336], [2.324, 7.442, 11.332], [1.252, 3.716, 12.512], [4.6, 8.127, 12.522], [2.325, 1.713, 12.944], [5.687, 6.129, 12.944], [4.657, 1.063, 13.13], [3.441, 5.452, 13.115], [3.484, 3.131, 14.368], [2.319, 7.581, 14.318], [1.274, 2.453, 14.501], [4.702, 6.876, 14.481], [2.351, 0.411, 14.838], [5.739, 4.784, 14.809], [2.046, 2.391, 16.566], [4.507, 1.187, 16.095], [1.237, -0.735, 16.806], [1.872, 4.748, 17.158], [4.233, 3.592, 16.833], [5.648, 7.039, 16.537], [3.535, 5.774, 15.877], [3.275, 1.914, 18.657], [0.934, 0.706, 18.692], [3.155, -0.545, 18.657], [3.244, 4.372, 18.925], [5.548, 3.166, 18.806], [2.918, 6.867, 18.752], [5.204, 5.799, 18.781], [4.679, 1.899, 20.782], [2.417, 0.641, 20.782], [0.155, -0.617, 20.782], [4.63, 4.416, 20.782], [2.368, 3.158, 20.782], [4.581, 6.933, 20.782], [2.319, 5.675, 20.782], [1.63, 1.899, 22.838], [3.941, 0.641, 22.838], [1.679, -0.617, 22.838], [1.582, 4.416, 22.838], [3.892, 3.158, 22.838], [6.105, 6.933, 22.838], [3.844, 5.675, 22.838]]}, "work_of_adhesion_is_capped": "The calculated work to part is larger than the metal's own work of cohesion, so the work of adhesion is the latter. The work to part is the interface's, and a margin of under about 0.1 J/m² doesn't settle which would break first.", "run_times": ["search of a film's placings with PET-MAD (64 atoms): 67 s on 16 vCPUs (AMD EPYC).", "r²SCAN+rVV10 relaxation of a slab, 5 runs (28 to 64 atoms): 19 to 408 s each on 16 vCPUs (AMD EPYC, Intel Xeon)."]}